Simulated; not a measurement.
{"formula": "Ge3N4", "space_group": "P6_3/m", "property": "band gap", "method": {"name": "HSE06, without phonons or spin–orbit coupling, but for the values that name the coupling", "program": "dft", "known_error": "In our tests on 150 semiconductors to which it gave 1 to 4 eV, HSE06 missed the measured gap by 0.3 eV on average, and was up to about 1 eV too narrow in ionic ones."}, "values": {"band_gap_eV": 3.7, "gap_type": "direct", "valence_top_at": "Γ", "conduction_bottom_at": "Γ", "least_direct_gap_eV": 3.7, "band_gap_with_spin_orbit_eV": 3.7}, "structure": {"cell": {"a": 8.043, "c": 3.08}, "sites": [["Ge", "6h", 0.1713, 0.4063, 0.25], ["N", "2c", "1/3", "2/3", 0.25], ["N", "6h", 0.3306, 0.3028, 0.25]], "relaxed_in": "r²SCAN", "starting_structure": "a calculated one from the Materials Project"}, "ground_state": {"method": "r²SCAN", "program": "dft", "energy_above_hull_meV_per_atom": 0, "band_gap_eV": 2.67, "magnetic_order": "none"}, "notes_on_the_results": {"notes": ["Spin–orbit coupling doesn't change the gap in r²SCAN on this structure, and so is taken not to change HSE06's."]}, "run_times": {"this_property": ["HSE06 single point (14 atoms, 72 k-points): 25 s on 16 vCPUs (AMD EPYC).", "r²SCAN+SOC single point with band energies (14 atoms, 72 k-points, with a search for the band edges): 44 s on 16 vCPUs (AMD EPYC).", "Together these used 18 vCPU-minutes.", "Of these, the runs added for a study of the band edges with spin–orbit coupling used 12 vCPU-minutes."]}}